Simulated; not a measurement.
{"formula": "C12H12CoN4O4", "space_group": "C2/c", "property": "refractive index and optical absorption", "method": {"name": "r²SCAN+rVV10 by independent particles, moved to HSE06's gap, without excitons, local fields, phonons or spin–orbit coupling", "program": "dft", "known_error": "We have no test on magnets, and in our tests on 54 other crystals with direct gaps over 1.2 eV, it missed the refractive index measured below the gap by 3% on average."}, "notes": ["The onsets share the error of HSE06's gap. In our tests on 44 magnetic insulators of 3d metals, HSE06 missed the measured gap, mostly an edge of absorption, by 0.7 eV on average, and was usually too wide.", "The remaining notes are on the crystal's structure and ground state.", "Without a U, the gap in r²SCAN+rVV10 of a compound with moments on an open d shell can be several times too narrow.", "r²SCAN+rVV10 can choose the wrong magnetic order, or give one to a crystal that really has none."], "caution": "Some of these results are doubtful; see the notes after them.", "structure": {"cell": {"a": 14.034, "b": 10.635, "c": 8.416, "beta": 94.67}, "sites": [["Co", "4e", 0, 0.1676, 0.25], ["C", "8f", 0.0464, 0.0305, 0.5376], ["C", "8f", 0.0554, 0.3509, 0.0114], ["C", "8f", 0.1078, 0.4248, 0.9164], ["C", "8f", 0.1867, 0.3084, 0.1879], ["C", "8f", 0.205, 0.4421, 0.9622], ["C", "8f", 0.2444, 0.3848, 0.0981], ["O", "8f", 0.0765, 0.1251, 0.4656], ["O", "8f", 0.0846, 0.0174, 0.1617], ["N", "8f", 0.0924, 0.2927, 0.1452], ["N", "8f", 0.2249, 0.2508, 0.3208], ["H", "8f", 0.0204, 0.3357, 0.5181], ["H", "8f", 0.0742, 0.469, 0.8104], ["H", "8f", 0.1808, 0.1039, 0.8615], ["H", "8f", 0.1872, 0.1863, 0.3779], ["H", "8f", 0.2042, 0.2427, 0.6512], ["H", "8f", 0.2499, 0.4976, 0.8906]], "relaxed_in": "r²SCAN+rVV10", "starting_structure": "a measured one from the Crystallography Open Database"}, "values": {"refractive_index_at_long_wavelengths": 1.72, "electronic_permittivity": 2.96, "refractive_index_at_589_nm": 1.75, "refractive_index_at_589_nm_by_polarisation": {"along b": 1.68, "at 34° from a": 1.72, "at 38° from c": 1.86}, "birefringence_at_long_wavelengths": 0.17, "birefringence_at_589_nm": 0.185, "abbe_number": 29, "onset_of_direct_absorption_at_1_per_μm_eV": 3.58, "onset_above_band_gap_eV": 0.04, "onset_of_direct_absorption_at_10_per_μm_eV": 4.81, "direct_absorption_at_589_nm_per_μm": 0, "efficiency_of_an_ideal_solar_cell_0.5_μm_thick_by_direct_absorption_percent": 0.2}, "ground_state": {"method": "r²SCAN+rVV10", "program": "dft", "energy_above_hull_meV_per_atom": 162, "magnetic_order": "antiferromagnetic"}, "notes_on_the_results": {"notes": ["Every transition is moved up by 1.89 eV, which makes the least direct gap 3.58 eV, as in HSE06. The band gap in HSE06 is 3.54 eV, and without phonons nothing is absorbed between the two.", "The transition across r²SCAN+rVV10's least direct gap, at Γ, is forbidden or nearly so: its Kane energy 2|p|²/m is under 0.01 eV. The first transition at that point whose mean Kane energy is 1 eV or more lies 3.02 eV higher.", "Some polarisation reaches 1 per μm at 3.58 eV, but from 3.65 to 4.12 eV none does, and only at 4.25 eV do they all. The first polarisation lies at 35° from a and the last along b, 90° apart. In between, the strongest absorption falls back to 0.00 per μm, at 3.94 eV.", "Up to 11 eV, the mean ε₂, smoothed by 0.1 eV, has 5 peaks, of which the lowest in energy and the most prominent are 0.62 at 4.8 eV, 1.9 at 5.6 eV, 5.4 at 6.6 eV and 2.3 at 8.1 eV.", "The shift exceeds the gap that it corrects, so the strength of the absorption near the edge is uncertain. Where that absorption is strong, the index is uncertain too, even at long wavelengths. In a magnet one shift for all transitions is crude, and those within an ion's own shell, which colour many such crystals, are missing. Local fields would lower the index and the absorption most for light polarised perpendicular to its chains.", "A weaker band lies below the main absorption, and the onset at 1 per μm may be either's.", "The remaining notes are on the crystal's structure and ground state.", "Its volume ends 6% smaller than in the measured structure from which it began. The calculation leaves out thermal and zero-point expansion."]}, "run_times": {"this_property": ["HSE06 single point with band energies (66 atoms, 12 k-points, bands at 3 k-points, spin-polarised): 1.9 min on 16 vCPUs (AMD EPYC).", "r²SCAN+rVV10 single point with independent-particle optics (66 atoms, 72 k-points, 36-point k-mesh for the optics, 286 bands, k·p interpolation between the k-points, spin-polarised): 3.6 min on 16 vCPUs (AMD EPYC).", "r²SCAN+rVV10 single point with independent-particle optics (66 atoms, 72 k-points, 1 k-point for the optics, 95 empty bands, spin-polarised): 2.8 min on 16 vCPUs (AMD EPYC).", "Together these used 2.2 vCPU-hours."]}}